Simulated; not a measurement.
{"conductor": "Ru2Si (space group Pnma)", "space_group": "Pnma (62)", "shape": "a free-standing (010) film", "atoms_in_the_bare_cut's_repeat": "Ru16Si8", "nominal_thickness_nm_at_r²SCAN's_lattice": 0.8, "series": ["The (010) films of Ru2Si (space group Pnma)", "Conductors' bare films of about 0.7 nm in thickness"], "about": "The ballistic conductance counts the channels that are open along the current, with the atoms at rest. It's the most that this perfect periodic structure could pass, with ideal contacts, and isn't a resistivity: a real line conducts far less once it's longer than a mean free path, and roughness can scatter its surface's states most.", "method": "Plane-wave PAW DFT in VASP, in r²SCAN, PBEsol, RPBE and PBEsol+SOC, at 450 eV, with the datasets Si and Ru_pv, about 15 Å of vacuum and no dipole correction. The structure is r²SCAN's, and in PBEsol and RPBE it's scaled evenly to that method's own bulk volume, without being relaxed again. PBEsol+SOC adds spin–orbit coupling to PBEsol's converged potential, without further self-consistency. The self-consistent run, which gives the work function, has a Gaussian smearing of 0.06 eV, and k-points that span 60 Å or more. In its fixed potential we took the bands and their slopes at 63 k-points in r²SCAN. Our own script then continued each level linearly across its cell of that mesh, found the chemical potential at 300 K, and averaged the number of open channels over the electrons' energies. The bulk's values are calculated likewise, along the same direction. The nominal thickness is that of a layer that holds the conductor's atoms at the bulk's mean volume for an atom. The excess energy is at 0 K, over as much of the bulk crystal as its atoms make. 1 fΩ m² is 10⁻¹⁵ Ω m², and one quantum is 77.5 µS.", "structure_found_by": "It's a flat cut through the crystal. It keeps r²SCAN's bulk lattice along its plane, in the shortest repeat. PBEsol relaxed all its atoms, both as cut and from a shaken start with no symmetry. The shaken one ended no lower, to within 8 meV, so r²SCAN then relaxed the other. Longer repeats and other packings weren't searched, so it needn't be the lowest form, and a real film might reconstruct or break up. r²SCAN's relaxation has 0.1 eV of smearing, and k-points that span 40 Å or more. With those it also tried a start with parallel moments and one with mixed signs. No moment of 0.1 μB stayed that lowers the cell by 3 meV, so the final runs start with no spin.", "tests": "Our sums gave free electrons' exact conductance within 1% in one, two and three dimensions, but they can miscount at a node or a small gap, usually upwards, unless the mesh there is very fine. Several metals' bulk conductances are within about 1% of those that a second code, our DFT code, gave by another method, and CoSi's and CuAl2's within 3%. A finer mesh moved most tested bulks' by at most about 1%. In seven films, of Cu, Ru, Mo, NiAl, MoP, CoSi and NbAs, a cutoff of 600 eV, 5 Å more vacuum, denser k-points or a finer mesh for the bands moved r²SCAN's conductance by at most 1.1%, its excess energy by 0.4% and its work function by 0.03 eV (0.7%). ", "lab_check": "The conductance hasn't been checked against measurements. The work functions missed our check, on 24 clean faces of ten elements, in films of 1.5 nm or more, against Derry, Kern and Worth's recommended values (as arXiv:1902.07811 quotes them). On average r²SCAN's were 0.28 eV (5.9%) off, PBEsol's 0.20 eV (4.2%) and RPBE's 0.41 eV (8.7%), mostly too low, where our mark was 5%. Their changes between faces were 38 to 43% off, against a mark of 35%, though about 89% had the right sign.", "results": {"r²SCAN": {"ballistic_conductance_along": {"[100]": {"in_quanta_of_2e2_over_h_per_nm_of_width": 3.18, "per_area_of_the_cross_section_per_fOhm_m2": 0.307, "the_bulk's_per_fOhm_m2": 0.501, "over_the_bulk's": 0.613, "quanta_with_the_chemical_potential_shifted_by_eV": {"-0.2": 3.21, "-0.1": 3.7, "+0.1": 4.0, "+0.2": 4.4}}, "[001]": {"in_quanta_of_2e2_over_h_per_nm_of_width": 2.74, "per_area_of_the_cross_section_per_fOhm_m2": 0.265, "the_bulk's_per_fOhm_m2": 0.542, "over_the_bulk's": 0.489, "quanta_with_the_chemical_potential_shifted_by_eV": {"-0.2": 3.41, "-0.1": 3.09, "+0.1": 3.84, "+0.2": 4.22}}}, "density_of_states_at_the_chemical_potential_per_eV_and_atom_of_the_conductor": 0.487, "the_bulk's_density_of_states": 0.721, "work_function_eV": 4.79, "excess_energy_eV_per_atom": 0.479, "excess_energy_per_nominal_surface_J_m2": 2.36}, "PBEsol": {"lengths_scaled_by": 0.9958, "ballistic_conductance_along": {"[100]": {"in_quanta_of_2e2_over_h_per_nm_of_width": 3.41, "per_area_of_the_cross_section_per_fOhm_m2": 0.331, "the_bulk's_per_fOhm_m2": 0.515, "over_the_bulk's": 0.642, "quanta_with_the_chemical_potential_shifted_by_eV": {"-0.2": 3.21, "-0.1": 3.66, "+0.1": 4.52, "+0.2": 4.83}}, "[001]": {"in_quanta_of_2e2_over_h_per_nm_of_width": 3.13, "per_area_of_the_cross_section_per_fOhm_m2": 0.304, "the_bulk's_per_fOhm_m2": 0.547, "over_the_bulk's": 0.555, "quanta_with_the_chemical_potential_shifted_by_eV": {"-0.2": 3.56, "-0.1": 3.37, "+0.1": 4.3, "+0.2": 4.1}}}, "density_of_states_at_the_chemical_potential_per_eV_and_atom_of_the_conductor": 0.548, "the_bulk's_density_of_states": 0.737, "work_function_eV": 4.88, "excess_energy_eV_per_atom": 0.516, "excess_energy_per_nominal_surface_J_m2": 2.57}, "RPBE": {"lengths_scaled_by": 1.0103, "ballistic_conductance_along": {"[100]": {"in_quanta_of_2e2_over_h_per_nm_of_width": 3.33, "per_area_of_the_cross_section_per_fOhm_m2": 0.318, "the_bulk's_per_fOhm_m2": 0.5, "over_the_bulk's": 0.637, "quanta_with_the_chemical_potential_shifted_by_eV": {"-0.2": 3.27, "-0.1": 3.58, "+0.1": 4.27, "+0.2": 4.66}}, "[001]": {"in_quanta_of_2e2_over_h_per_nm_of_width": 2.99, "per_area_of_the_cross_section_per_fOhm_m2": 0.286, "the_bulk's_per_fOhm_m2": 0.533, "over_the_bulk's": 0.537, "quanta_with_the_chemical_potential_shifted_by_eV": {"-0.2": 3.5, "-0.1": 3.34, "+0.1": 4.14, "+0.2": 3.91}}}, "density_of_states_at_the_chemical_potential_per_eV_and_atom_of_the_conductor": 0.596, "the_bulk's_density_of_states": 0.802, "work_function_eV": 4.63, "excess_energy_eV_per_atom": 0.417, "excess_energy_per_nominal_surface_J_m2": 2.02}, "PBEsol+SOC": {"lengths_scaled_by": 0.9958, "ballistic_conductance_along": {"[100]": {"in_quanta_of_2e2_over_h_per_nm_of_width": 3.24, "per_area_of_the_cross_section_per_fOhm_m2": 0.315, "the_bulk's_per_fOhm_m2": 0.491, "over_the_bulk's": 0.641, "quanta_with_the_chemical_potential_shifted_by_eV": {"-0.2": 3.06, "-0.1": 3.61, "+0.1": 3.91, "+0.2": 4.34}}, "[001]": {"in_quanta_of_2e2_over_h_per_nm_of_width": 3.03, "per_area_of_the_cross_section_per_fOhm_m2": 0.294, "the_bulk's_per_fOhm_m2": 0.511, "over_the_bulk's": 0.577, "quanta_with_the_chemical_potential_shifted_by_eV": {"-0.2": 3.03, "-0.1": 3.24, "+0.1": 3.96, "+0.2": 3.6}}}, "density_of_states_at_the_chemical_potential_per_eV_and_atom_of_the_conductor": 0.55, "the_bulk's_density_of_states": 0.729}}, "agreement_on_the_conductance_per_area": {"[100]": {"range_across_methods_as_percent_of_their_mean": 7, "it_is": "below the bulk's in every method"}, "[001]": {"range_across_methods_as_percent_of_their_mean": 13, "it_is": "below the bulk's in every method"}}, "inside_the_film": {"about": "In r²SCAN. The shares of the conductance along [100] weigh each state by its projections on the atoms' spheres, which favour d orbitals.", "layers": 4, "spacings_of_the_top_layers_in_the_bulk_and_here_A": [[2.004, 1.98], [2.004, 2.005], [2.004, 1.98]], "percent_of_the_conductance_by_layer_from_the_top": [["Ru4Si2", 26.5], ["Ru4Si2", 23.5], ["Ru4Si2", 23.5], ["Ru4Si2", 26.5]]}, "structure_in_r²SCAN": {"repeat_A": [[5.2693, 0.0, 0.0], [0.0, 7.3983, 0.0]], "currents'_directions": {"[100]": [1.0, 0.0, 0.0], "[001]": [0.0, -1.0, 0.0]}, "atoms_A": [["Ru", 6.198, 0.641, 7.491], ["Ru", 8.833, 3.058, 7.491], ["Ru", 7.94, -1.6, 7.585], ["Ru", 5.305, -2.1, 7.585], ["Si", 8.923, 0.601, 7.477], ["Si", 6.289, 3.098, 7.477], ["Ru", 4.409, -0.496, 9.48], ["Ru", 7.043, 4.195, 9.48], ["Ru", 7.853, 1.575, 9.55], ["Ru", 5.219, 2.124, 9.55], ["Si", 6.823, -0.661, 9.464], ["Si", 4.189, -3.038, 9.464], ["Ru", 6.13, 0.496, 11.52], ["Ru", 8.765, 3.203, 11.52], ["Ru", 7.955, -1.575, 11.45], ["Ru", 5.32, -2.124, 11.45], ["Si", 8.985, 0.661, 11.536], ["Si", 6.35, 3.038, 11.536], ["Ru", 4.34, -0.641, 13.509], ["Ru", 6.975, 4.34, 13.509], ["Ru", 7.868, 1.6, 13.415], ["Ru", 5.233, 2.1, 13.415], ["Si", 6.885, -0.601, 13.523], ["Si", 4.25, -3.098, 13.523]]}, "run_times": ["r²SCAN relaxation of a bulk crystal, in VASP, 2 runs (12 atoms): 245 to 677 s each on 16 vCPUs (AMD EPYC).", "r²SCAN bands of a bulk crystal, in VASP (12 atoms): 1,125 s on 32 vCPUs (AMD EPYC).", "PBEsol relaxation of a bulk crystal, in VASP, which ended unfinished (12 atoms): 530 s on 16 vCPUs (Intel Xeon).", "PBEsol relaxation of a bulk crystal, in VASP (12 atoms): 168 s on 16 vCPUs (AMD EPYC).", "PBEsol bands of a bulk crystal, in VASP (12 atoms): 835 s on 32 vCPUs (AMD EPYC).", "RPBE relaxation of a bulk crystal, in VASP, 2 runs (12 atoms): 125 to 547 s each on 16 vCPUs (AMD EPYC, Intel Xeon).", "RPBE bands of a bulk crystal, in VASP (12 atoms): 898 s on 32 vCPUs (Intel Xeon).", "PBEsol bands with spin–orbit coupling of a bulk crystal, in VASP (12 atoms): 3,852 s on 32 vCPUs (AMD EPYC).", "PBEsol relaxation of a film, in VASP, 2 runs (24 atoms): 421 to 1,307 s each on 32 vCPUs (Intel Xeon).", "r²SCAN relaxation of a film, in VASP (24 atoms): 753 s on 32 vCPUs (AMD EPYC).", "r²SCAN single point of a film, in VASP, 2 runs (24 atoms): 552 to 1,912 s each on 32 vCPUs (AMD EPYC).", "r²SCAN bands of a film, in VASP (24 atoms): 2,431 s on 32 vCPUs (AMD EPYC).", "r²SCAN single point of a bulk crystal, in VASP (12 atoms): 787 s on 16 vCPUs (AMD EPYC).", "PBEsol bands of a film, in VASP (24 atoms): 1,217 s on 32 vCPUs (AMD EPYC).", "PBEsol single point of a bulk crystal, in VASP (12 atoms): 567 s on 16 vCPUs (Intel Xeon).", "RPBE bands of a film, in VASP (24 atoms): 1,150 s on 32 vCPUs (Intel Xeon).", "RPBE single point of a bulk crystal, in VASP (12 atoms): 359 s on 16 vCPUs (AMD EPYC).", "PBEsol bands with spin–orbit coupling of a film, in VASP (24 atoms): 3,573 s on 32 vCPUs (AMD EPYC)."]}